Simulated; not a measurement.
{"formula": "FrCaH3", "space_group": "Pm-3m", "property": "electric field gradients and quadrupole couplings", "method": {"name": "r²SCAN", "program": "dft", "known_error": "In our tests on 74 crystals, 83 quadrupole couplings of various elements lay typically 10% from the measured ones, and within 25% four times in five, though small ones can be far off."}, "notes": ["The gradients are for atoms at rest. Vzz is the tensor's principal value of largest size. A coupling is the size of eQVzz/h, for the isotope's tabulated quadrupole moment Q (Stone, IAEA, INDC(NDS)-0833, 2021).", "Our tests had no ²H.", "The values leave out spin–orbit coupling.", "The remaining notes are on the crystal's structure and ground state.", "Rough estimates, from structures that learned potentials relaxed, put some other structures of this formula higher, and DFT didn't calculate them.", "Nearly all the compounds of Fr from which the hull is built are copies of like elements' compounds, so a missing competing phase is likelier than usual.", "The gap in r²SCAN is typically 20 to 30% too narrow, by our tests.", "With spin–orbit coupling a gap in r²SCAN is usually too narrow, so it needn't be nearer the real one than the gap without."], "values": {"sites": {"Fr": {"Vzz_1e21_V_per_m2": 0.0}, "Ca": {"Vzz_1e21_V_per_m2": 0.0}, "H": {"Vzz_1e21_V_per_m2": 0.34, "asymmetry": 0.0, "Vzz_axis": "along ⟨100⟩ (towards a neighbouring Ca)", "isotope": "2H", "quadrupole_coupling_size_MHz": 0.024, "highest_NQR_line_MHz": 0.018}}}, "structure": {"cell": {"a": 4.645}, "sites": [["Fr", "1a", 0, 0, 0], ["Ca", "1b", 0.5, 0.5, 0.5], ["H", "3c", 0, 0.5, 0.5]], "relaxed_in": "r²SCAN", "starting_structure": "a guess, made by putting other elements into another crystal's structure, with its cell estimated from like compounds, by learned potentials and a fit to DFT's volumes"}, "ground_state": {"method": "r²SCAN", "program": "dft", "energy_above_hull_meV_per_atom": 13, "magnetic_order": "none"}, "notes_on_the_results": {"notes": ["Among the atoms of H, Vzz lies along 3 different directions."]}, "run_times": {"this_property": ["r²SCAN single point with electric field gradients (5 atoms, 500 k-points): 9 s on 4 vCPUs (Intel Xeon)."]}}